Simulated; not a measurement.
{"formula": "Mn5Ti(PO4)6", "space_group": "P1", "property": "effective masses", "method": {"name": "r²SCAN+U without spin–orbit coupling or phonons, as the bare bands' conductivity masses, averaged over each edge's carriers at 300 K", "program": "The DFT code and BoltzTraP2 26.3.1"}, "notes": ["A carrier's mass is the harmonic mean over directions.", "The distance to the next band is the least at one k-point, among the states within 0.1 eV of the edge.", "A density-of-states mass is that of one band with both spins which would hold as many carriers.", "The moments are held in their order, which a real crystal may have lost at 300 K. Another order, even of nearly the same energy, can halve or double a heavy mass.", "These masses can depend strongly on the U, and with the same U two codes differed by a quarter in one of our tests. Real carriers in such a crystal may hop as small polarons, which are left out.", "Coordinates of k are in the reciprocal axes of the conventional cell.", "The remaining notes are on the crystal's structure and ground state.", "In our tests on oxides of divalent Mn or Ni, the gap in r²SCAN with a U was mostly too narrow, by up to 1.8 eV.", "r²SCAN+U can choose the wrong magnetic order, or give one to a crystal that really has none."], "caution": "Some of these results are doubtful; see the notes after them.", "structure": {"cell": {"a": 8.374, "b": 8.447, "c": 8.545, "alpha": 119.58, "beta": 118.69, "gamma": 90.01}, "sites": [["Mn", "1a", 0, 0, 0], ["Mn", "1a", 0.0651, 0.3502, 0.7042], ["Mn", "1a", 0.4963, 0.4972, 0.9917], ["Mn", "1a", 0.5658, 0.8535, 0.71], ["Mn", "1a", 0.6354, 0.2072, 0.4119], ["Ti", "1a", 0.1315, 0.7124, 0.4178], ["P", "1a", 0.3165, 0.8085, 0.9113], ["P", "1a", 0.3196, 0.3932, 0.2058], ["P", "1a", 0.3239, 0.1117, 0.5079], ["P", "1a", 0.7982, 0.8878, 0.484], ["P", "1a", 0.8127, 0.3113, 0.2011], ["P", "1a", 0.8241, 0.61, 0.9241], ["O", "1a", 0.1311, 0.8428, 0.8913], ["O", "1a", 0.1372, 0.2325, 0.0781], ["O", "1a", 0.1423, 0.0651, 0.3066], ["O", "1a", 0.3049, 0.6119, 0.8886], ["O", "1a", 0.3116, 0.41, 0.0284], ["O", "1a", 0.3153, 0.2789, 0.697], ["O", "1a", 0.3174, 0.7733, 0.7148], ["O", "1a", 0.3223, 0.5895, 0.3699], ["O", "1a", 0.3306, 0.9446, 0.5398], ["O", "1a", 0.497, 0.9642, 0.1096], ["O", "1a", 0.5015, 0.3632, 0.3381], ["O", "1a", 0.5081, 0.1626, 0.526], ["O", "1a", 0.626, 0.7278, 0.2631], ["O", "1a", 0.6308, 0.3492, 0.0782], ["O", "1a", 0.6345, 0.5439, 0.8929], ["O", "1a", 0.7736, 0.9053, 0.6559], ["O", "1a", 0.8038, 0.1175, 0.0287], ["O", "1a", 0.8069, 0.7762, 0.8929], ["O", "1a", 0.823, 0.0823, 0.5079], ["O", "1a", 0.8288, 0.3031, 0.3843], ["O", "1a", 0.8575, 0.4517, 0.7637], ["O", "1a", 0.9865, 0.8461, 0.5162], ["O", "1a", 0.9922, 0.4701, 0.3128], ["O", "1a", 0.9941, 0.6831, 0.1522]], "relaxed_in": "r²SCAN+U (U = 1.7 eV on Mn and 1.4 eV on Ti)", "starting_structure": "a calculated one from the Materials Project"}, "values": {"electron_mass_mₑ": 1.3, "electron_masses_by_direction_mₑ": {"at 4° from [110]": 0.85, "at 4° from [1−10]": 0.91, "at 3° from the normal to the ab plane": 28}, "electron_density_of_states_mass_mₑ": 1.4, "effective_density_of_conduction_states_at_300_K_per_cm3": 4.3e+19, "conduction_bottom_at": "zone-boundary point k = (0, 0, 0.5)", "distance_to_the_next_conduction_band_of_its_spin_eV": 0.21, "distance_to_the_conduction_bottom_of_the_other_spin_eV": 0.78, "hole_mass_mₑ": 3.2, "hole_masses_by_direction_mₑ": {"at 17° from [101]": 1.4, "at 6° from [1−1−1]": 6.5, "at 17° from [110]": 12}, "hole_density_of_states_mass_mₑ": 2.3, "effective_density_of_valence_states_at_300_K_per_cm3": 8.8e+19, "valence_top_at": "zone-boundary point k = (0.5, 0, 0)", "distance_to_the_next_valence_band_of_its_spin_eV": 0.24, "distance_to_the_valence_top_of_the_other_spin_eV": 0.15}, "ground_state": {"method": "r²SCAN+U", "program": "dft", "energy_above_hull_meV_per_atom": 37, "magnetic_order": "ferrimagnetic", "kind_of_order_is_decided_in_this_method": false}, "notes_on_the_results": {"notes": ["The gap of these bands, 0.72 eV, is well under HSE06's, 1.91, but HSE06 can overstate the gaps of such compounds, so either may be the nearer.", "The remaining notes are on the crystal's structure and ground state.", "The magnetic order is undecided, since the lowest states are too close to rank with confidence."], "on_the_method": {"known_error": "We have no test on magnets or on bands as narrow as its holes', whose masses depend strongly on the functional and the U, and whose real carriers often hop as small polarons."}}, "run_times": {"this_property": ["r²SCAN+U single point with band energies, 7 runs (36 atoms, 144 k-points, spin-polarised): from 3.0 min (bands at 63 k-points) to 7.7 min (bands at 264 k-points) on 16 vCPUs (AMD EPYC), summing to 33 min.", "BoltzTraP2, band interpolation and Boltzmann transport (36 atoms, 6 bands, 585 irreducible k-points): 7 s on 4 vCPUs (Intel Xeon).", "Together these used 8.8 vCPU-hours."]}}